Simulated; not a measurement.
{"formula": "CdZn4Se5", "space_group": "R3m", "property": "point defect", "of": {"defect": "interstitial H"}, "method": {"name": "r²SCAN supercell at one k-point, searched from several starting structures in PBEsol, corrected for its size, and set against HSE06's band edges", "program": "VASP 6.6.1, with our DFT code for the band edges and the permittivity, and pydefect 0.10.1 for the correction", "known_error": "Hydrogen's levels were 0.07 eV from measured ones on average in eight semiconductors; formation energies were 0.5 eV off for Schottky and Frenkel pairs, nearly all in halides, and a like calculation of neutral oxygen vacancies was 0.8 eV off."}, "notes": ["Charges from +1 to −1 were calculated, in a supercell of 70 atoms whose images lie 10.7 Å apart. There, at one mean-value k-point, away from Γ, VASP relaxed eleven defect structures with PBEsol, and then, with r²SCAN, the best at each charge that the defect held. A relaxation stops, often at its first step in the second functional, once it is predicted to gain under 4 meV more in the first or 8 meV in the second, and that gain is counted. One that runs out of steps may have up to 50 meV left. The size correction (after Kumagai and Oba) uses a static permittivity of 9.6 to 9.8 by axis.", "H₂ is taken as no richer than at 1000 K and 1 bar, and all else is at 0 K.", "Only its likeliest places were calculated, so a lower one may have been missed. Only the nearest neighbours are listed, so longer bonds may be left out.", "The remaining notes are on the crystal's structure and ground state.", "The gap in r²SCAN is typically 20 to 30% too narrow, by our tests."], "caution": "The crystal's structure or ground state is in some doubt; see the notes after the results.", "values": {"host_band_gap_eV": 1.91, "stable_charges": [1, -1], "transition_levels": [{"charges": "+1/-1", "above_valence_band_eV": 1.32, "below_conduction_band_eV": 0.58}], "formation_energy_with_fermi_level_at_valence_band_top_eV": {"+1": 0.9, "0": 2.75, "-1": 3.55}, "formation_energy_with_fermi_level_in_mid_gap_eV": 1.85, "growth_for_these_energies": {"favours_the_defect": "most", "chemical_potentials_from_elements_at_0_K_eV": {"H": -0.71}, "in_equilibrium_with": ["H₂ gas at 1000 K and 1 bar"]}}, "structure": {"cell": {"a": 4.061, "c": 50.14}, "sites": [["Cd", "3a", 0, 0, 0], ["Zn", "3a", 0, 0, 0.1979], ["Zn", "3a", 0, 0, 0.4018], ["Zn", "3a", 0, 0, 0.5958], ["Zn", "3a", 0, 0, 0.7998], ["Se", "3a", 0, 0, 0.0526], ["Se", "3a", 0, 0, 0.2468], ["Se", "3a", 0, 0, 0.4507], ["Se", "3a", 0, 0, 0.6445], ["Se", "3a", 0, 0, 0.8487]], "relaxed_in": "r²SCAN", "starting_structure": "a calculated one from the Alexandria database"}, "ground_state": {"method": "r²SCAN", "program": "our DFT code", "energy_above_hull_meV_per_atom": 17, "magnetic_order": "none"}, "notes_on_the_results": {"notes": ["Aligned by the mean electrostatic potential, HSE06's valence-band top lies 0.30 eV below r²SCAN's, and its conduction-band bottom 0.22 eV above r²SCAN's, whose gap is 1.39 eV with the supercell's settings. Unless it is said below, a deep level stays put while those edges move, so its depth changes by that edge's shift.", "The level (+1/−1) takes more than one electron at once (negative U), and there the charge 0 lies 0.53 eV higher.", "At a charge of +1, it has 1 Se at 1.49 Å. At a charge of −1, it has 3 Cd at 2.08 to 2.11 Å.", "The remaining notes are on the crystal's structure and ground state.", "Another structure of this formula, one from the Materials Project in space group I-4m2, lies 8 meV per atom below the crystal."]}, "run_times": {"this_property": ["Our DFT code, r²SCAN single point (10 atoms, 49 k-points): 9 s on 4 vCPUs (AMD EPYC).", "Our DFT code, HSE06 single point (10 atoms, 100 k-points): 84 s on 16 vCPUs (AMD EPYC).", "Our DFT code, r²SCAN single point with band energies (10 atoms, 100 k-points, bands at 4 k-points): 11 s on 4 vCPUs (AMD EPYC).", "Our DFT code, r²SCAN DFPT Γ-point phonons, permittivity and Born charges with their ground state (10 atoms, 121 k-points, further k-points of its own for the field's response): 79 s on 16 vCPUs (AMD EPYC).", "pydefect, finite-size charge corrections, 15 runs: 2 to 4 s each on 4 vCPUs, summing to 32 s.", "Its runs, timed or not, include those on the perfect crystal, and any on an element, but not those behind its hull of competing phases."]}}